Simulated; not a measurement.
{"formula": "TaH", "space_group": "Cccm", "property": "surface energy and work function", "of": {"face": "(1 1 1)", "termination": "H, with 2 Ta at 0.61 Å beneath it as cut"}, "method": {"name": "r²SCAN on a slab", "program": "dft", "known_error": "In our r²SCAN tests, work functions were 0.2 eV too low on average and up to 0.7 (37 faces of 16 crystals), and five elements' mean surface energies within 21% of measurement; compounds' are untested."}, "notes": ["The surface stress is rough: in our test on one face of a metal, it went from 0.8 to 1.9 N/m with the mesh and the thickness.", "The cut breaks 36.0 Ta–Ta (2.97 to 3.41 Å) and 12.0 Ta–H (1.92 Å) bonds per nm², for the two new faces together.", "The slab is bare and stoichiometric. A learned potential (PET-OMat) chose its cut and starting positions, from which r²SCAN relaxed it. A reconstruction may have been missed, and no other thickness was tried.", "The values leave out spin–orbit coupling."], "caution": "Some of these results are doubtful; see the notes after them.", "values": {"surface_energy_J_per_m2": 1.62, "work_function_eV": 4.1, "tensile_surface_stress_averaged_over_directions_N_per_m": 5.4, "outer_atoms_move_out_from_slab_middle_A": {"H": 0.13}}, "structure": {"cell": {"a": 3.509, "b": 4.793, "c": 4.851}, "sites": [["Ta", "4e", 0.25, 0.25, 0], ["H", "4a", 0, 0, 0.25]], "relaxed_in": "r²SCAN", "starting_structure": "a calculated one from the Materials Cloud three-dimensional crystals database, as copied in the data set Massive Atomic Diversity", "slab": {"atoms": 24, "thickness_A": 14.7, "surface_cell": {"a": 2.97, "b": 5.69, "gamma": 80.9}}}, "ground_state": {"method": "r²SCAN", "program": "dft", "energy_above_hull_meV_per_atom": 0, "magnetic_order": "none"}, "notes_on_the_results": {"notes": ["Relaxing moves H atoms by up to 1.4 Å, so the values are of a face that has rearranged, and may no longer end as it was cut."]}, "run_times": {"this_property": ["The learned potential PET-OMat, first guess at the structure, which DFT may not use (4 atoms): 16 s on 4 vCPUs (Intel Xeon).", "The learned potential PET-OMat, screening and relaxations of candidate slabs, 3 runs (at most 112 atoms): from 42 s (1 face) to 2.6 min (12 faces) on 16 vCPUs (Intel Xeon), summing to 4.1 min.", "r²SCAN relaxation in a fixed cell, 5 runs (cell with vacuum): from 42 s (24 atoms, 104 k-points, 6 steps) to 87 s (48 atoms, 52 k-points, 6 steps) on 16 vCPUs (Intel Xeon), summing to 5.5 min.", "r²SCAN single point, 7 runs: from 13 s (8 atoms, 2,660 k-points) to 95 s (48 atoms, 114 k-points, cell with vacuum) on 16 vCPUs, summing to 4.8 min.", "r²SCAN single point, 2 runs (4 atoms): 31 s (5,244 k-points) and 49 s (5,130 k-points) on 4 vCPUs (Intel Xeon).", "Together these used 4.0 vCPU-hours.", "These runs were for 5 cuts of its faces together."]}}